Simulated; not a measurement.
{"formula": "Rb2Cr2O7", "space_group": "P2_1/c", "property": "orbital make-up of the electronic states", "method": {"name": "r²SCAN, with Löwdin's projections of the states", "program": "our DFT code", "known_error": "In our tests on 61 crystals, our DFT code and VASP agreed within 0.05 eV on a centre and 1 point on a share nine times in ten, but another choice of orbitals often changes a share by 10 to 60% of itself, and typically moves a centre by 0.1 eV, or by 0.3 for an early metal's d and 0.7 for a metal's p."}, "notes": ["Our DFT code projects the states on free atoms' orbitals, made orthogonal by Löwdin's method, and our own script averages over energy, so counts and shares are approximate.", "A shell's centre is the mean energy of the middle 80% of its filled states, over all its element's atoms, and its marks are the means around their 10% and 90% points. Its count includes its share of the bonds, so a formally empty shell has one too.", "What a shell has below the lowest energy that is counted, as in the 2s bands of N, O and F, is left out, so its count can be short.", "Energies are from the valence-band top, and states are counted down to −12 eV, or −17 for Rb 4p. A shell may have gaps between its marks, so its centre is a mean and needn't be a level. Weight in a distant band can pull a mark far out, and the centre too.", "The shares of the highest filled and the lowest empty state are means over any states that are degenerate with them. Those within 0.3 eV can differ, since a flatter band nearby can outweigh that state.", "The rest of the states lies in shells that aren't named, such as most elements' outer s, or in no orbital, as between the atoms. Most metals' empty p shells aren't projected on, so their neighbours' counts and shares take in part of that weight.", "These states are calculated without spin–orbit coupling, which would split Rb 4p.", "The remaining notes are on the crystal's structure and ground state.", "In a chromate or an alkali metal's vanadate, the gap in r²SCAN can be too wide, as four were by 15 to 23% in our tests."], "structure": {"cell": {"a": 7.678, "b": 7.616, "c": 15.233, "beta": 116.19}, "sites": [["Rb", "4e", 0.0157, 0.1178, 0.1574], ["Rb", "4e", 0.4393, 0.7278, 0.6376], ["Cr", "4e", 0.1003, 0.1636, 0.4186], ["Cr", "4e", 0.4928, 0.2128, 0.6089], ["O", "4e", 0.0203, 0.7088, 0.5438], ["O", "4e", 0.0326, 0.5036, 0.143], ["O", "4e", 0.1713, 0.2234, 0.8508], ["O", "4e", 0.3083, 0.0816, 0.5205], ["O", "4e", 0.3608, 0.5847, 0.807], ["O", "4e", 0.3953, 0.1521, 0.1557], ["O", "4e", 0.3952, 0.6799, 0.4414]], "relaxed_in": "r²SCAN", "starting_structure": "a measured one from the Crystallography Open Database"}, "values": {"filled_shells": {"Rb 4p": {"electrons_per_atom": 6.0, "centre_eV": -7.84, "lower_mark_eV": -8.0, "upper_mark_eV": -7.6}, "Cr 3d": {"electrons_per_atom": 3.9, "centre_eV": -3.32, "lower_mark_eV": -4.1, "upper_mark_eV": -2.6}, "O 2p": {"electrons_per_atom": 4.7, "centre_eV": -1.82, "lower_mark_eV": -3.7, "upper_mark_eV": -0.2}}, "shares_within_0.3_eV_of_the_valence_band_top_percent": {"O 2p": 99, "the rest": 1}, "shares_within_0.3_eV_of_the_conduction_band_bottom_percent": {"Cr 3d": 55, "O 2p": 39, "the rest": 6}, "shares_of_the_highest_filled_state_percent": {"O 2p": 99, "the rest": 1}, "shares_of_the_lowest_empty_state_percent": {"Cr 3d": 56, "O 2p": 39, "the rest": 5}}, "ground_state": {"method": "r²SCAN", "program": "our DFT code", "energy_above_hull_meV_per_atom": 0, "magnetic_order": "none"}, "notes_on_the_results": {"notes": ["The highest energy at which Rb 4p holds most of the states is −7.66 eV, and the next band begins 3.20 eV above that."]}, "run_times": {"this_property": ["Our DFT code, r²SCAN single point with density of states (44 atoms, 48 k-points, 256-point k-mesh for the density of states): 3.7 min on 16 vCPUs (Intel Xeon)."]}}